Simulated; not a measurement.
{"formula": "U2Mn3Si5", "space_group": "P4/mnc", "property": "orbital make-up of the electronic states", "method": {"name": "r²SCAN, with Löwdin's projections of the states", "program": "our DFT code", "known_error": "In our tests on 61 crystals, our DFT code and VASP agreed within 0.05 eV on a centre and 1 point on a share nine times in ten, but another choice of orbitals often changes a share by 10 to 60% of itself, and typically moves a centre by 0.1 eV, or by 0.3 for an early metal's d and 0.7 for a metal's p."}, "notes": ["Our DFT code projects the states on free atoms' orbitals, made orthogonal by Löwdin's method, and our own script averages over energy, so counts and shares are approximate.", "A shell's centre is the mean energy of the middle 80% of its filled states, over all its element's atoms, and its marks are the means around their 10% and 90% points. Its count includes its share of the bonds, so a formally empty shell has one too.", "Energies are from the Fermi level, and states are counted down to −12 eV, or −17 for U 6d and Si 3p. A shell may have gaps between its marks, so its centre is a mean and needn't be a level. Weight in a distant band can pull a mark far out, and the centre too.", "In reality the 5f states of U are much changed by spin–orbit coupling and by correlation, which are left out, so their figures are only a rough guide.", "Densities of states are of both spins, and are converged to about 5%, except beside narrow peaks and in dips. Those at the Fermi level are averaged over about 0.1 eV, so beside a steep edge they take in its tail.", "The rest of the states lies in shells that aren't named, such as most elements' outer s, or in no orbital, as between the atoms. Most metals' empty p shells aren't projected on, so their neighbours' counts and shares take in part of that weight.", "The d shell of U is wide enough to take in part of the neighbours' states, so its weight in the filled states and at the Fermi level can be too high.", "The remaining notes are on the crystal's structure and ground state.", "A partly filled 5f shell has several states in r²SCAN, and a calculation can end in one that is up to 0.1 eV per atom above the lowest, with another gap and another ranking of the magnetic orders. In our tests, r²SCAN's volumes for metals with moments on uranium ran from 4% too small to 7% too large.", "DFT can miss strong correlation in the 5f bands of uranium, so the real states at the Fermi level may be quite different.", "r²SCAN can give a metal moments that are too large, or that the real one lacks, and can choose the wrong order."], "caution": "The crystal's structure or ground state is in some doubt; see the notes after the results.", "values": {"filled_shells": {"U 6d": {"electrons_per_atom": 3.1, "centre_eV": -3.4, "lower_mark_eV": -8.4, "upper_mark_eV": -0.7}, "U 5f": {"electrons_per_atom": 3.0, "centre_eV": -0.7, "lower_mark_eV": -2.5, "upper_mark_eV": -0.2}, "Mn 3d": {"electrons_per_atom": 5.9, "centre_eV": -2.27, "lower_mark_eV": -4.5, "upper_mark_eV": -0.6}, "Si 3p": {"electrons_per_atom": 2.7, "centre_eV": -3.83, "lower_mark_eV": -8.0, "upper_mark_eV": -1.3}}, "states_at_the_fermi_level_per_eV_per_atom": 0.74, "mean_states_per_eV_per_atom_in_ranges_from_the_fermi_level": {"−1.5 to 0 eV": 0.91, "−0.3 to 0 eV": 0.93, "0 to 0.3 eV": 0.67, "0 to 1.5 eV": 1.02}, "shares_at_the_fermi_level_percent": {"U 5f": 42, "Mn 3d": 35, "Si 3p": 9, "U 6d": 9, "the rest": 4}, "states_at_the_fermi_level_per_eV_per_atom_of_its_element": {"U 6d": 0.33, "U 5f": 1.57, "Mn 3d": 0.87, "Si 3p": 0.14}}, "structure": {"cell": {"a": 10.697, "c": 5.397}, "sites": [["U", "8h", 0.0701, 0.2357, 0], ["Mn", "4d", 0, 0.5, 0.25], ["Mn", "8h", 0.3581, 0.6263, 0], ["Si", "4e", 0, 0, 0.2494], ["Si", "8g", 0.1771, 0.6771, 0.25], ["Si", "8h", 0.1841, 0.4801, 0]], "relaxed_in": "r²SCAN", "starting_structure": "a calculated one from the Materials Project"}, "ground_state": {"method": "r²SCAN", "program": "our DFT code", "energy_above_hull_meV_per_atom": 0, "magnetic_order": "antiferromagnetic", "kind_of_order_is_decided_in_this_method": false}, "notes_on_the_results": {"notes": ["Within 1.5 eV of the Fermi level the density of states, per eV and atom and averaged over about 0.1 eV, is highest (1.78) at +1.40 eV. Within 1.5 eV of the Fermi level it is lowest (0.59) at +0.30 eV.", "The remaining notes are on the crystal's structure and ground state.", "The ground state's moments on uranium are the spins alone, without the orbital moments that spin–orbit coupling brings. The real moments on uranium, and their order, may be quite different, and in many such metals they vanish.", "The magnetic order is undecided, since the lowest states are too close to rank with confidence."]}, "run_times": {"this_property": ["Our DFT code, r²SCAN single point with density of states (40 atoms, 112 k-points, 432-point k-mesh for the density of states, spin-polarised): 28 min on 16 vCPUs (Intel Xeon)."]}}